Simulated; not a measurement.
{"series": "A molecule breaks one of a surface atom's bonds (the etchant: H₂O; the proton's relay: a group of the surface; the surface: amorphous SiO₂ with 1.4 free OH per nm²; the site: 2; the atom's end groups at first: (OH); the kind of bond: one to the solid; the earlier steps' gas: H₂O)", "what_changes": "the number of earlier steps on that atom", "about": "These values are gathered from the members' own records, and the series may have further members that aren't given here. A pair of members is compared in the methods that have both. The methods disagree on it if two put it in opposite orders, each by more than any stated margin, and it's otherwise too close to tell if one is within that margin. Signs are counted likewise. A percentage is null where the mean size is within the margin. Agreement between methods doesn't show that they're right.", "quantities": [{"quantity": "the barrier from the lowest earlier minimum on the surface to the saddle, in eV", "methods_and_checks": [{"for": ["0, (*O)₃Si(OH), bond to *O (a back bond)", "1, (*O)₂Si(OH)₂, bond to *O (a back bond)"], "about": "Plane-wave PAW DFT on slabs in VASP 6.6.1, with no zero-point terms. A learned potential proposed the structures, r²SCAN+rVV10 converged them, and any other method is a single point on those. Where 17 saddles from the same search were set against experiments, mostly for small molecules on silicon and metals, r²SCAN+rVV10's energy from the gas was off by 0.38 eV on average (70% of their mean size), and too low in 16. Against seven measured activation energies of eliminations from silanes, halodisilanes and germanes in the gas, r²SCAN+rVV10 with zero-point terms was off by 0.18 eV on average (8%), and missed our mark on the changes between like reactions (0.28 eV off, or about 100% of their mean size). On those molecules ωB97M-V (7%) and CCSD(T) (5%) met our marks. The highest step of one atom's removal didn't predict the measured activation energies of eight whole etches of Si and SiO₂, and missed our mark. Three of those, all by halogens or their atoms, had a stage for which no path to a stable product was found, and the other five were off by 0.8 eV on average (about 80%). These checks, and any counts of repeated searches, are from calculations in our DFT code, another code. The quickest 26 of 28 steps that were searched afresh in both codes had the same sort of outcome, though in one a search found only a part of the path. Their r²SCAN+rVV10 barriers and other energies differed by a mean 0.018 eV (under 2%), and by at most 0.05 eV but for two reaction energies (0.13 and 0.28 eV), whose searches probably found different products. The other 2 weren't compared. RPBE has no dispersion term, so can put a state that dispersion binds, as it does a large adsorbed molecule, far too high. The methods' agreement is therefore also counted without it. A value “on a cluster” is a hybrid's on the slab, corrected to the named method on a cluster that is cut from it, and so isn't independent of that hybrid's."}, {"for": ["2, (*O)Si(OH)₃, bond to *O (a back bond)"], "about": "Plane-wave PAW DFT on slabs in VASP 6.6.1, with no zero-point terms. A learned potential proposed the structures, r²SCAN+rVV10 converged them, and any other method is a single point on those. Where 17 saddles from the same search were set against experiments, mostly for small molecules on silicon and metals, r²SCAN+rVV10's energy from the gas was off by 0.38 eV on average (70% of their mean size), and too low in 16. Against seven measured activation energies of eliminations from silanes, halodisilanes and germanes in the gas, r²SCAN+rVV10 with zero-point terms was off by 0.18 eV on average (8%), and missed our mark on the changes between like reactions (0.28 eV off, or about 100% of their mean size). On those molecules ωB97M-V (7%) and CCSD(T) (5%) met our marks. The highest step of one atom's removal didn't predict the measured activation energies of eight whole etches of Si and SiO₂, and missed our mark. Three of those, all by halogens or their atoms, had a stage for which no path to a stable product was found, and the other five were off by 0.8 eV on average (about 80%). These checks, and any counts of repeated searches, are from calculations in our DFT code, another code. The quickest 26 of 28 steps that were searched afresh in both codes had the same sort of outcome, though in one a search found only a part of the path. Their r²SCAN+rVV10 barriers and other energies differed by a mean 0.018 eV (under 2%), and by at most 0.05 eV but for two reaction energies (0.13 and 0.28 eV), whose searches probably found different products. The other 2 weren't compared. RPBE has no dispersion term, so can put a state that dispersion binds, as it does a large adsorbed molecule, far too high. The methods' agreement is therefore also counted without it."}], "members": [{"member": "0, (*O)₃Si(OH), bond to *O (a back bond)", "note": "Its own record lists a doubt. Its adsorbed state has a molecule bonded to another atom than the reacting one, and a rise from there includes any release of that. ", "r²SCAN+rVV10": 2.09, "HSE06-D3(BJ)": 2.14, "rev-vdW-DF2": 2.09, "RPBE": 2.48, "ωB97M-V on a cluster": 2.26}, {"member": "1, (*O)₂Si(OH)₂, bond to *O (a back bond)", "note": "Its own record lists a doubt.", "r²SCAN+rVV10": 2.54, "HSE06-D3(BJ)": 2.61, "rev-vdW-DF2": 2.39, "RPBE": 2.15, "ωB97M-V on a cluster": 2.67}, {"member": "2, (*O)Si(OH)₃, bond to *O (a back bond)", "note": "Its own record lists a doubt. Its adsorbed state has a molecule bonded to another atom than the reacting one, and a rise from there includes any release of that. ", "r²SCAN+rVV10": 3.63, "HSE06-D3(BJ)": 3.68, "rev-vdW-DF2": 3.4, "RPBE": 3.31}], "agreement": {"margin": 0.03, "all methods but RPBE and ωB97M-V on a cluster": {"on_each_member's_sign": {"agree": 3, "disagree": 0}, "on_each_pair's_order": {"agree": 3, "disagree": 0}}, "all methods": {"on_each_member's_sign": {"agree": 3, "disagree": 0}, "on_each_pair's_order": {"agree": 2, "disagree": 1}}, "HSE06-D3(BJ) against r²SCAN+rVV10": {"on_each_member's_sign": {"agree": 3, "disagree": 0}, "on_each_pair's_order": {"agree": 3, "disagree": 0}, "mean_difference": 0.0567, "mean_absolute_difference_as_percent_of_the_mean_size": 2.1, "mean_absolute_difference_in_changes_between_members_as_percent_of_their_mean_size": 1.3}, "rev-vdW-DF2 against r²SCAN+rVV10": {"on_each_member's_sign": {"agree": 3, "disagree": 0}, "on_each_pair's_order": {"agree": 3, "disagree": 0}, "mean_difference": -0.127, "mean_absolute_difference_as_percent_of_the_mean_size": 4.6, "mean_absolute_difference_in_changes_between_members_as_percent_of_their_mean_size": 14.9}, "RPBE against r²SCAN+rVV10": {"on_each_member's_sign": {"agree": 3, "disagree": 0}, "on_each_pair's_order": {"agree": 2, "disagree": 1}, "mean_difference": -0.107, "mean_absolute_difference_as_percent_of_the_mean_size": 13.3, "mean_absolute_difference_in_changes_between_members_as_percent_of_their_mean_size": 50.6}, "ωB97M-V on a cluster against r²SCAN+rVV10": {"on_each_member's_sign": {"agree": 2, "disagree": 0}, "on_each_pair's_order": {"agree": 1, "disagree": 0}, "mean_difference": 0.15, "mean_absolute_difference_as_percent_of_the_mean_size": 6.5, "mean_absolute_difference_in_changes_between_members_as_percent_of_their_mean_size": 8.9}}}, {"quantity": "the largest rise on the whole way from the reactants to the products, any desorption included, in eV", "methods_and_checks": [{"for": ["0, (*O)₃Si(OH), bond to *O (a back bond)", "1, (*O)₂Si(OH)₂, bond to *O (a back bond)"], "about": "Plane-wave PAW DFT on slabs in VASP 6.6.1, with no zero-point terms. A learned potential proposed the structures, r²SCAN+rVV10 converged them, and any other method is a single point on those. Where 17 saddles from the same search were set against experiments, mostly for small molecules on silicon and metals, r²SCAN+rVV10's energy from the gas was off by 0.38 eV on average (70% of their mean size), and too low in 16. Against seven measured activation energies of eliminations from silanes, halodisilanes and germanes in the gas, r²SCAN+rVV10 with zero-point terms was off by 0.18 eV on average (8%), and missed our mark on the changes between like reactions (0.28 eV off, or about 100% of their mean size). On those molecules ωB97M-V (7%) and CCSD(T) (5%) met our marks. The highest step of one atom's removal didn't predict the measured activation energies of eight whole etches of Si and SiO₂, and missed our mark. Three of those, all by halogens or their atoms, had a stage for which no path to a stable product was found, and the other five were off by 0.8 eV on average (about 80%). These checks, and any counts of repeated searches, are from calculations in our DFT code, another code. The quickest 26 of 28 steps that were searched afresh in both codes had the same sort of outcome, though in one a search found only a part of the path. Their r²SCAN+rVV10 barriers and other energies differed by a mean 0.018 eV (under 2%), and by at most 0.05 eV but for two reaction energies (0.13 and 0.28 eV), whose searches probably found different products. The other 2 weren't compared. RPBE has no dispersion term, so can put a state that dispersion binds, as it does a large adsorbed molecule, far too high. The methods' agreement is therefore also counted without it. A value “on a cluster” is a hybrid's on the slab, corrected to the named method on a cluster that is cut from it, and so isn't independent of that hybrid's."}, {"for": ["2, (*O)Si(OH)₃, bond to *O (a back bond)"], "about": "Plane-wave PAW DFT on slabs in VASP 6.6.1, with no zero-point terms. A learned potential proposed the structures, r²SCAN+rVV10 converged them, and any other method is a single point on those. Where 17 saddles from the same search were set against experiments, mostly for small molecules on silicon and metals, r²SCAN+rVV10's energy from the gas was off by 0.38 eV on average (70% of their mean size), and too low in 16. Against seven measured activation energies of eliminations from silanes, halodisilanes and germanes in the gas, r²SCAN+rVV10 with zero-point terms was off by 0.18 eV on average (8%), and missed our mark on the changes between like reactions (0.28 eV off, or about 100% of their mean size). On those molecules ωB97M-V (7%) and CCSD(T) (5%) met our marks. The highest step of one atom's removal didn't predict the measured activation energies of eight whole etches of Si and SiO₂, and missed our mark. Three of those, all by halogens or their atoms, had a stage for which no path to a stable product was found, and the other five were off by 0.8 eV on average (about 80%). These checks, and any counts of repeated searches, are from calculations in our DFT code, another code. The quickest 26 of 28 steps that were searched afresh in both codes had the same sort of outcome, though in one a search found only a part of the path. Their r²SCAN+rVV10 barriers and other energies differed by a mean 0.018 eV (under 2%), and by at most 0.05 eV but for two reaction energies (0.13 and 0.28 eV), whose searches probably found different products. The other 2 weren't compared. RPBE has no dispersion term, so can put a state that dispersion binds, as it does a large adsorbed molecule, far too high. The methods' agreement is therefore also counted without it."}], "members": [{"member": "0, (*O)₃Si(OH), bond to *O (a back bond)", "note": "Its own record lists a doubt. Its adsorbed state has a molecule bonded to another atom than the reacting one, and a rise from there includes any release of that. ", "r²SCAN+rVV10": 2.09, "HSE06-D3(BJ)": 2.14, "rev-vdW-DF2": 2.09, "RPBE": 2.48, "ωB97M-V on a cluster": 2.26}, {"member": "1, (*O)₂Si(OH)₂, bond to *O (a back bond)", "note": "Its own record lists a doubt.", "r²SCAN+rVV10": 2.54, "HSE06-D3(BJ)": 2.61, "rev-vdW-DF2": 2.39, "RPBE": 2.15, "ωB97M-V on a cluster": 2.67}, {"member": "2, (*O)Si(OH)₃, bond to *O (a back bond)", "note": "Its own record lists a doubt. Its adsorbed state has a molecule bonded to another atom than the reacting one, and a rise from there includes any release of that. ", "r²SCAN+rVV10": 3.63, "HSE06-D3(BJ)": 3.68, "rev-vdW-DF2": 3.4, "RPBE": 3.31}], "agreement": {"margin": 0.03, "all methods but RPBE and ωB97M-V on a cluster": {"on_each_member's_sign": {"agree": 3, "disagree": 0}, "on_each_pair's_order": {"agree": 3, "disagree": 0}}, "all methods": {"on_each_member's_sign": {"agree": 3, "disagree": 0}, "on_each_pair's_order": {"agree": 2, "disagree": 1}}, "HSE06-D3(BJ) against r²SCAN+rVV10": {"on_each_member's_sign": {"agree": 3, "disagree": 0}, "on_each_pair's_order": {"agree": 3, "disagree": 0}, "mean_difference": 0.0567, "mean_absolute_difference_as_percent_of_the_mean_size": 2.1, "mean_absolute_difference_in_changes_between_members_as_percent_of_their_mean_size": 1.3}, "rev-vdW-DF2 against r²SCAN+rVV10": {"on_each_member's_sign": {"agree": 3, "disagree": 0}, "on_each_pair's_order": {"agree": 3, "disagree": 0}, "mean_difference": -0.127, "mean_absolute_difference_as_percent_of_the_mean_size": 4.6, "mean_absolute_difference_in_changes_between_members_as_percent_of_their_mean_size": 14.9}, "RPBE against r²SCAN+rVV10": {"on_each_member's_sign": {"agree": 3, "disagree": 0}, "on_each_pair's_order": {"agree": 2, "disagree": 1}, "mean_difference": -0.107, "mean_absolute_difference_as_percent_of_the_mean_size": 13.3, "mean_absolute_difference_in_changes_between_members_as_percent_of_their_mean_size": 50.6}, "ωB97M-V on a cluster against r²SCAN+rVV10": {"on_each_member's_sign": {"agree": 2, "disagree": 0}, "on_each_pair's_order": {"agree": 1, "disagree": 0}, "mean_difference": 0.15, "mean_absolute_difference_as_percent_of_the_mean_size": 6.5, "mean_absolute_difference_in_changes_between_members_as_percent_of_their_mean_size": 8.9}}}, {"quantity": "the saddle's energy from the gas, in eV", "methods_and_checks": [{"for": ["0, (*O)₃Si(OH), bond to *O (a back bond)", "1, (*O)₂Si(OH)₂, bond to *O (a back bond)"], "about": "Plane-wave PAW DFT on slabs in VASP 6.6.1, with no zero-point terms. A learned potential proposed the structures, r²SCAN+rVV10 converged them, and any other method is a single point on those. Where 17 saddles from the same search were set against experiments, mostly for small molecules on silicon and metals, r²SCAN+rVV10's energy from the gas was off by 0.38 eV on average (70% of their mean size), and too low in 16. Against seven measured activation energies of eliminations from silanes, halodisilanes and germanes in the gas, r²SCAN+rVV10 with zero-point terms was off by 0.18 eV on average (8%), and missed our mark on the changes between like reactions (0.28 eV off, or about 100% of their mean size). On those molecules ωB97M-V (7%) and CCSD(T) (5%) met our marks. The highest step of one atom's removal didn't predict the measured activation energies of eight whole etches of Si and SiO₂, and missed our mark. Three of those, all by halogens or their atoms, had a stage for which no path to a stable product was found, and the other five were off by 0.8 eV on average (about 80%). These checks, and any counts of repeated searches, are from calculations in our DFT code, another code. The quickest 26 of 28 steps that were searched afresh in both codes had the same sort of outcome, though in one a search found only a part of the path. Their r²SCAN+rVV10 barriers and other energies differed by a mean 0.018 eV (under 2%), and by at most 0.05 eV but for two reaction energies (0.13 and 0.28 eV), whose searches probably found different products. The other 2 weren't compared. RPBE has no dispersion term, so can put a state that dispersion binds, as it does a large adsorbed molecule, far too high. The methods' agreement is therefore also counted without it. A value “on a cluster” is a hybrid's on the slab, corrected to the named method on a cluster that is cut from it, and so isn't independent of that hybrid's."}, {"for": ["2, (*O)Si(OH)₃, bond to *O (a back bond)"], "about": "Plane-wave PAW DFT on slabs in VASP 6.6.1, with no zero-point terms. A learned potential proposed the structures, r²SCAN+rVV10 converged them, and any other method is a single point on those. Where 17 saddles from the same search were set against experiments, mostly for small molecules on silicon and metals, r²SCAN+rVV10's energy from the gas was off by 0.38 eV on average (70% of their mean size), and too low in 16. Against seven measured activation energies of eliminations from silanes, halodisilanes and germanes in the gas, r²SCAN+rVV10 with zero-point terms was off by 0.18 eV on average (8%), and missed our mark on the changes between like reactions (0.28 eV off, or about 100% of their mean size). On those molecules ωB97M-V (7%) and CCSD(T) (5%) met our marks. The highest step of one atom's removal didn't predict the measured activation energies of eight whole etches of Si and SiO₂, and missed our mark. Three of those, all by halogens or their atoms, had a stage for which no path to a stable product was found, and the other five were off by 0.8 eV on average (about 80%). These checks, and any counts of repeated searches, are from calculations in our DFT code, another code. The quickest 26 of 28 steps that were searched afresh in both codes had the same sort of outcome, though in one a search found only a part of the path. Their r²SCAN+rVV10 barriers and other energies differed by a mean 0.018 eV (under 2%), and by at most 0.05 eV but for two reaction energies (0.13 and 0.28 eV), whose searches probably found different products. The other 2 weren't compared. RPBE has no dispersion term, so can put a state that dispersion binds, as it does a large adsorbed molecule, far too high. The methods' agreement is therefore also counted without it."}], "members": [{"member": "0, (*O)₃Si(OH), bond to *O (a back bond)", "note": "Its own record lists a doubt. Its adsorbed state has a molecule bonded to another atom than the reacting one, and a rise from there includes any release of that. ", "r²SCAN+rVV10": 0.99, "HSE06-D3(BJ)": 1.14, "rev-vdW-DF2": 1.12, "RPBE": 1.92, "ωB97M-V on a cluster": 1.22}, {"member": "1, (*O)₂Si(OH)₂, bond to *O (a back bond)", "note": "Its own record lists a doubt.", "r²SCAN+rVV10": 1.91, "HSE06-D3(BJ)": 2.03, "rev-vdW-DF2": 1.83, "RPBE": 2.14, "ωB97M-V on a cluster": 2.09}, {"member": "2, (*O)Si(OH)₃, bond to *O (a back bond)", "note": "Its own record lists a doubt. Its adsorbed state has a molecule bonded to another atom than the reacting one, and a rise from there includes any release of that. ", "r²SCAN+rVV10": 2.27, "HSE06-D3(BJ)": 2.43, "rev-vdW-DF2": 2.23, "RPBE": 2.64}], "agreement": {"margin": 0.03, "all methods but RPBE and ωB97M-V on a cluster": {"on_each_member's_sign": {"agree": 3, "disagree": 0}, "on_each_pair's_order": {"agree": 3, "disagree": 0}}, "all methods": {"on_each_member's_sign": {"agree": 3, "disagree": 0}, "on_each_pair's_order": {"agree": 3, "disagree": 0}}, "HSE06-D3(BJ) against r²SCAN+rVV10": {"on_each_member's_sign": {"agree": 3, "disagree": 0}, "on_each_pair's_order": {"agree": 3, "disagree": 0}, "mean_difference": 0.143, "mean_absolute_difference_as_percent_of_the_mean_size": 8.3, "mean_absolute_difference_in_changes_between_members_as_percent_of_their_mean_size": 3.1}, "rev-vdW-DF2 against r²SCAN+rVV10": {"on_each_member's_sign": {"agree": 3, "disagree": 0}, "on_each_pair's_order": {"agree": 3, "disagree": 0}, "mean_difference": 0.00333, "mean_absolute_difference_as_percent_of_the_mean_size": 4.8, "mean_absolute_difference_in_changes_between_members_as_percent_of_their_mean_size": 16.4}, "RPBE against r²SCAN+rVV10": {"on_each_member's_sign": {"agree": 3, "disagree": 0}, "on_each_pair's_order": {"agree": 3, "disagree": 0}, "mean_difference": 0.51, "mean_absolute_difference_as_percent_of_the_mean_size": 29.6, "mean_absolute_difference_in_changes_between_members_as_percent_of_their_mean_size": 54.7}, "ωB97M-V on a cluster against r²SCAN+rVV10": {"on_each_member's_sign": {"agree": 2, "disagree": 0}, "on_each_pair's_order": {"agree": 1, "disagree": 0}, "mean_difference": 0.205, "mean_absolute_difference_as_percent_of_the_mean_size": 14.1, "mean_absolute_difference_in_changes_between_members_as_percent_of_their_mean_size": 5.4}}}, {"quantity": "the adsorption energy, in eV", "methods_and_checks": [{"for": ["0, (*O)₃Si(OH), bond to *O (a back bond)", "1, (*O)₂Si(OH)₂, bond to *O (a back bond)"], "about": "Plane-wave PAW DFT on slabs in VASP 6.6.1, with no zero-point terms. A learned potential proposed the structures, r²SCAN+rVV10 converged them, and any other method is a single point on those. Where 17 saddles from the same search were set against experiments, mostly for small molecules on silicon and metals, r²SCAN+rVV10's energy from the gas was off by 0.38 eV on average (70% of their mean size), and too low in 16. Against seven measured activation energies of eliminations from silanes, halodisilanes and germanes in the gas, r²SCAN+rVV10 with zero-point terms was off by 0.18 eV on average (8%), and missed our mark on the changes between like reactions (0.28 eV off, or about 100% of their mean size). On those molecules ωB97M-V (7%) and CCSD(T) (5%) met our marks. The highest step of one atom's removal didn't predict the measured activation energies of eight whole etches of Si and SiO₂, and missed our mark. Three of those, all by halogens or their atoms, had a stage for which no path to a stable product was found, and the other five were off by 0.8 eV on average (about 80%). These checks, and any counts of repeated searches, are from calculations in our DFT code, another code. The quickest 26 of 28 steps that were searched afresh in both codes had the same sort of outcome, though in one a search found only a part of the path. Their r²SCAN+rVV10 barriers and other energies differed by a mean 0.018 eV (under 2%), and by at most 0.05 eV but for two reaction energies (0.13 and 0.28 eV), whose searches probably found different products. The other 2 weren't compared. RPBE has no dispersion term, so can put a state that dispersion binds, as it does a large adsorbed molecule, far too high. The methods' agreement is therefore also counted without it. A value “on a cluster” is a hybrid's on the slab, corrected to the named method on a cluster that is cut from it, and so isn't independent of that hybrid's."}, {"for": ["2, (*O)Si(OH)₃, bond to *O (a back bond)"], "about": "Plane-wave PAW DFT on slabs in VASP 6.6.1, with no zero-point terms. A learned potential proposed the structures, r²SCAN+rVV10 converged them, and any other method is a single point on those. Where 17 saddles from the same search were set against experiments, mostly for small molecules on silicon and metals, r²SCAN+rVV10's energy from the gas was off by 0.38 eV on average (70% of their mean size), and too low in 16. Against seven measured activation energies of eliminations from silanes, halodisilanes and germanes in the gas, r²SCAN+rVV10 with zero-point terms was off by 0.18 eV on average (8%), and missed our mark on the changes between like reactions (0.28 eV off, or about 100% of their mean size). On those molecules ωB97M-V (7%) and CCSD(T) (5%) met our marks. The highest step of one atom's removal didn't predict the measured activation energies of eight whole etches of Si and SiO₂, and missed our mark. Three of those, all by halogens or their atoms, had a stage for which no path to a stable product was found, and the other five were off by 0.8 eV on average (about 80%). These checks, and any counts of repeated searches, are from calculations in our DFT code, another code. The quickest 26 of 28 steps that were searched afresh in both codes had the same sort of outcome, though in one a search found only a part of the path. Their r²SCAN+rVV10 barriers and other energies differed by a mean 0.018 eV (under 2%), and by at most 0.05 eV but for two reaction energies (0.13 and 0.28 eV), whose searches probably found different products. The other 2 weren't compared. RPBE has no dispersion term, so can put a state that dispersion binds, as it does a large adsorbed molecule, far too high. The methods' agreement is therefore also counted without it."}], "members": [{"member": "0, (*O)₃Si(OH), bond to *O (a back bond)", "note": "Its own record lists a doubt. Its adsorbed state has a molecule bonded to another atom than the reacting one, and a rise from there includes any release of that. ", "r²SCAN+rVV10": -1.1, "HSE06-D3(BJ)": -1.0, "rev-vdW-DF2": -0.97, "RPBE": -0.56, "ωB97M-V on a cluster": -1.04}, {"member": "1, (*O)₂Si(OH)₂, bond to *O (a back bond)", "note": "Its own record lists a doubt.", "r²SCAN+rVV10": -0.63, "HSE06-D3(BJ)": -0.58, "rev-vdW-DF2": -0.56, "RPBE": -0.01, "ωB97M-V on a cluster": -0.57}, {"member": "2, (*O)Si(OH)₃, bond to *O (a back bond)", "note": "Its own record lists a doubt. Its adsorbed state has a molecule bonded to another atom than the reacting one, and a rise from there includes any release of that. ", "r²SCAN+rVV10": -1.36, "HSE06-D3(BJ)": -1.25, "rev-vdW-DF2": -1.17, "RPBE": -0.67}], "agreement": {"margin": 0.03, "all methods but RPBE and ωB97M-V on a cluster": {"on_each_member's_sign": {"agree": 3, "disagree": 0}, "on_each_pair's_order": {"agree": 3, "disagree": 0}}, "all methods": {"on_each_member's_sign": {"agree": 2, "disagree": 0, "too_close_to_tell": 1}, "on_each_pair's_order": {"agree": 3, "disagree": 0}}, "HSE06-D3(BJ) against r²SCAN+rVV10": {"on_each_member's_sign": {"agree": 3, "disagree": 0}, "on_each_pair's_order": {"agree": 3, "disagree": 0}, "mean_difference": 0.0867, "mean_absolute_difference_as_percent_of_the_mean_size": 8.4, "mean_absolute_difference_in_changes_between_members_as_percent_of_their_mean_size": 8.2}, "rev-vdW-DF2 against r²SCAN+rVV10": {"on_each_member's_sign": {"agree": 3, "disagree": 0}, "on_each_pair's_order": {"agree": 3, "disagree": 0}, "mean_difference": 0.13, "mean_absolute_difference_as_percent_of_the_mean_size": 12.6, "mean_absolute_difference_in_changes_between_members_as_percent_of_their_mean_size": 16.4}, "RPBE against r²SCAN+rVV10": {"on_each_member's_sign": {"agree": 2, "disagree": 0, "too_close_to_tell": 1}, "on_each_pair's_order": {"agree": 3, "disagree": 0}, "mean_difference": 0.617, "mean_absolute_difference_as_percent_of_the_mean_size": 59.9, "mean_absolute_difference_in_changes_between_members_as_percent_of_their_mean_size": 20.5}, "ωB97M-V on a cluster against r²SCAN+rVV10": {"on_each_member's_sign": {"agree": 2, "disagree": 0}, "on_each_pair's_order": {"agree": 1, "disagree": 0}, "mean_difference": 0.06, "mean_absolute_difference_as_percent_of_the_mean_size": 6.9, "mean_absolute_difference_in_changes_between_members_as_percent_of_their_mean_size": 0.0}}}, {"quantity": "the reaction energy, in eV", "methods_and_checks": [{"for": ["0, (*O)₃Si(OH), bond to *O (a back bond)", "1, (*O)₂Si(OH)₂, bond to *O (a back bond)"], "about": "Plane-wave PAW DFT on slabs in VASP 6.6.1, with no zero-point terms. A learned potential proposed the structures, r²SCAN+rVV10 converged them, and any other method is a single point on those. Where 17 saddles from the same search were set against experiments, mostly for small molecules on silicon and metals, r²SCAN+rVV10's energy from the gas was off by 0.38 eV on average (70% of their mean size), and too low in 16. Against seven measured activation energies of eliminations from silanes, halodisilanes and germanes in the gas, r²SCAN+rVV10 with zero-point terms was off by 0.18 eV on average (8%), and missed our mark on the changes between like reactions (0.28 eV off, or about 100% of their mean size). On those molecules ωB97M-V (7%) and CCSD(T) (5%) met our marks. The highest step of one atom's removal didn't predict the measured activation energies of eight whole etches of Si and SiO₂, and missed our mark. Three of those, all by halogens or their atoms, had a stage for which no path to a stable product was found, and the other five were off by 0.8 eV on average (about 80%). These checks, and any counts of repeated searches, are from calculations in our DFT code, another code. The quickest 26 of 28 steps that were searched afresh in both codes had the same sort of outcome, though in one a search found only a part of the path. Their r²SCAN+rVV10 barriers and other energies differed by a mean 0.018 eV (under 2%), and by at most 0.05 eV but for two reaction energies (0.13 and 0.28 eV), whose searches probably found different products. The other 2 weren't compared. RPBE has no dispersion term, so can put a state that dispersion binds, as it does a large adsorbed molecule, far too high. The methods' agreement is therefore also counted without it. A value “on a cluster” is a hybrid's on the slab, corrected to the named method on a cluster that is cut from it, and so isn't independent of that hybrid's."}, {"for": ["2, (*O)Si(OH)₃, bond to *O (a back bond)"], "about": "Plane-wave PAW DFT on slabs in VASP 6.6.1, with no zero-point terms. A learned potential proposed the structures, r²SCAN+rVV10 converged them, and any other method is a single point on those. Where 17 saddles from the same search were set against experiments, mostly for small molecules on silicon and metals, r²SCAN+rVV10's energy from the gas was off by 0.38 eV on average (70% of their mean size), and too low in 16. Against seven measured activation energies of eliminations from silanes, halodisilanes and germanes in the gas, r²SCAN+rVV10 with zero-point terms was off by 0.18 eV on average (8%), and missed our mark on the changes between like reactions (0.28 eV off, or about 100% of their mean size). On those molecules ωB97M-V (7%) and CCSD(T) (5%) met our marks. The highest step of one atom's removal didn't predict the measured activation energies of eight whole etches of Si and SiO₂, and missed our mark. Three of those, all by halogens or their atoms, had a stage for which no path to a stable product was found, and the other five were off by 0.8 eV on average (about 80%). These checks, and any counts of repeated searches, are from calculations in our DFT code, another code. The quickest 26 of 28 steps that were searched afresh in both codes had the same sort of outcome, though in one a search found only a part of the path. Their r²SCAN+rVV10 barriers and other energies differed by a mean 0.018 eV (under 2%), and by at most 0.05 eV but for two reaction energies (0.13 and 0.28 eV), whose searches probably found different products. The other 2 weren't compared. RPBE has no dispersion term, so can put a state that dispersion binds, as it does a large adsorbed molecule, far too high. The methods' agreement is therefore also counted without it."}], "members": [{"member": "0, (*O)₃Si(OH), bond to *O (a back bond)", "note": "Its own record lists a doubt. Its adsorbed state has a molecule bonded to another atom than the reacting one, and a rise from there includes any release of that. It's to the lowest product found, which is at another bond or site than the path. The path's own is -1.06 eV in r²SCAN+rVV10.", "r²SCAN+rVV10": -2.0, "HSE06-D3(BJ)": -1.92, "rev-vdW-DF2": -1.7, "RPBE": -1.23}, {"member": "1, (*O)₂Si(OH)₂, bond to *O (a back bond)", "note": "Its own record lists a doubt. It's to the lowest product found, which is at another bond or site than the path. The path's own is -0.23 eV in r²SCAN+rVV10.", "r²SCAN+rVV10": -0.42, "HSE06-D3(BJ)": -0.42, "rev-vdW-DF2": -0.46, "RPBE": -0.39}, {"member": "2, (*O)Si(OH)₃, bond to *O (a back bond)", "note": "Its own record lists a doubt. Its adsorbed state has a molecule bonded to another atom than the reacting one, and a rise from there includes any release of that. ", "r²SCAN+rVV10": 0.76, "HSE06-D3(BJ)": 0.8, "rev-vdW-DF2": 0.72, "RPBE": 0.18}], "agreement": {"margin": 0.03, "all methods but RPBE": {"on_each_member's_sign": {"agree": 3, "disagree": 0}, "on_each_pair's_order": {"agree": 3, "disagree": 0}}, "all methods": {"on_each_member's_sign": {"agree": 3, "disagree": 0}, "on_each_pair's_order": {"agree": 3, "disagree": 0}}, "HSE06-D3(BJ) against r²SCAN+rVV10": {"on_each_member's_sign": {"agree": 3, "disagree": 0}, "on_each_pair's_order": {"agree": 3, "disagree": 0}, "mean_difference": 0.04, "mean_absolute_difference_as_percent_of_the_mean_size": 3.8, "mean_absolute_difference_in_changes_between_members_as_percent_of_their_mean_size": 2.9}, "rev-vdW-DF2 against r²SCAN+rVV10": {"on_each_member's_sign": {"agree": 3, "disagree": 0}, "on_each_pair's_order": {"agree": 3, "disagree": 0}, "mean_difference": 0.0733, "mean_absolute_difference_as_percent_of_the_mean_size": 11.9, "mean_absolute_difference_in_changes_between_members_as_percent_of_their_mean_size": 12.3}, "RPBE against r²SCAN+rVV10": {"on_each_member's_sign": {"agree": 3, "disagree": 0}, "on_each_pair's_order": {"agree": 3, "disagree": 0}, "mean_difference": 0.0733, "mean_absolute_difference_as_percent_of_the_mean_size": 43.4, "mean_absolute_difference_in_changes_between_members_as_percent_of_their_mean_size": 48.9}}}]}